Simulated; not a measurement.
{"formula": "C6H8MnN2O4S", "space_group": "Cmcm", "property": "magnetic ordering temperature, exchange couplings and magnons", "method": {"name": "r²SCAN+rVV10 fit to collinear orders' energies, with a classical Monte Carlo", "program": "The DFT code and UppASD 6.0.2", "known_error": "On insulators in our tests, it came within a quarter of the measured ordering temperature for 8 of 17, and was mostly too high."}, "notes": ["These values belong to the calculated collinear order, which may well not be the real one, and another order would have others.", "The couplings are from the energies of collinear orders, with the relaxed crystal held. 10 runs were made, in cells of up to 88 atoms. The k-meshes have 12 to 24 points.", "The model leaves out anisotropy, which can hold a collinear order against a small gain.", "The Curie–Weiss temperature is much rougher than an ordering temperature, and can have the wrong sign where couplings compete.", "A coupling's neighbours are the number of such pairs that an atom of its first site has, on average.", "With the same couplings, quantum spins S would have mean-field and Curie–Weiss temperatures (S + 1)/S times as large as these classical ones.", "For Cr, Mn, Fe and Ni, r²SCAN's couplings are about 1.2 to 2.2 times too strong (judging by Alaei et al., arXiv:2504.15764). Classical spins order too low, which partly hides that in the temperature.", "The remaining notes are on the crystal's structure and ground state.", "Without a U, the gap in r²SCAN+rVV10 of a compound with moments on an open d shell can be several times too narrow.", "r²SCAN+rVV10 can choose the wrong magnetic order, or give one to a crystal that really has none."], "caution": "Some of these results are doubtful; see the notes after them.", "structure": {"cell": {"a": 6.567, "b": 7.29, "c": 16.529}, "sites": [["N", "8f", 0, 0.2129, 0.1422], ["H", "16h", 0.1259, 0.2936, 0.1472], ["H", "16h", 0.1746, 0.4015, 0.5618], ["Mn", "4c", 0, 0.0282, 0.25], ["C", "8f", 0, 0.109, 0.0692], ["C", "16h", 0.1834, 0.054, 0.0346], ["O", "8f", 0, 0.242, 0.6779], ["O", "8g", 0.1804, 0.5143, 0.25], ["S", "4c", 0, 0.637, 0.25]], "relaxed_in": "r²SCAN+rVV10", "starting_structure": "a measured one from the Crystallography Open Database"}, "values": {"neel_temperature_K": null, "mean_field_temperature_K": null, "curie_weiss_temperature_K": -30, "model_keeps_the_order": false, "magnon_bandwidth_meV": null, "mean_spins_with_what_they_induce_μB": {"Mn": 5.0}, "chief_couplings": [{"pair": "Mn–Mn", "distance_Å": 4.91, "neighbours": 4, "spins": "half opposed", "J_meV": -0.4}, {"pair": "Mn–Mn", "distance_Å": 6.57, "neighbours": 2, "spins": "opposed", "J_meV": -1.59}, {"pair": "Mn–Mn", "distance_Å": 8.27, "neighbours": 2, "spins": "opposed", "J_meV": -1.47}]}, "ground_state": {"method": "r²SCAN+rVV10", "program": "dft", "energy_above_hull_meV_per_atom": 147, "magnetic_order": "antiferromagnetic"}, "notes_on_the_results": {"notes": ["They are fitted to E = −Σ J e·e over pairs of unit vectors, so a positive J favours parallel spins. There are 3 couplings, out to 8.3 Å, which take in those of longer bonds. The fit has no separate term for one bond within that reach. The fit misses the energies by 0.01 meV per spin, where those energies span 6.9 meV per spin.", "All of one atom's couplings add up to: Mn +6.11 meV. In such a sum each counts as positive where it favours this order. In the model, parallel spins lie 6.9 meV per spin above this order, with the structure held.", "Cooled in UppASD, the model ends in a spiral or canted state, 0.04 meV per spin below this order. That gain is 1.4% of the cooled state's energy. In that state the Mn–Mn pairs at 4.91 Å that are parallel in this order have a mean cosine of −0.17, and the Mn–Mn pairs at 4.91 Å that are opposed in this order have a mean cosine of 0.00.", "In a classical Monte Carlo (UppASD) the cooled state orders at 12 K, against 24 K in mean field. Since that state isn't the collinear order that was calculated, neither of its temperatures is given as a value. In one direction the order has next to no stiffness, so the Monte Carlo's figure depends much on the shape of the sample that was simulated, and isn't given as a value."]}, "run_times": {"this_property": ["r²SCAN+rVV10 single point, 10 runs (spin-polarised): from 12 s (44 atoms, 24 k-points) to 23 s (88 atoms, 12 k-points) on 16 vCPUs (AMD EPYC), summing to 3.2 min.", "UppASD, classical Heisenberg Monte Carlo temperature scan with the model's ground state and spin waves (4 spins and 16 couplings per cell, supercells of some thousands of spins): 67 s on 16 vCPUs (AMD EPYC).", "Together these used 69 vCPU-minutes."]}}